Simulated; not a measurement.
{"formula": "Zn4SeS3", "space_group": "P-43m", "property": "a dopant's or impurity's charge states, levels and formation energy", "of": {"defect": "Sc on Zn's site"}, "series": ["Guests on Zn's site in Zn4SeS3 (P-43m)", "Sc on Zn's site in different crystals"], "results": {"r²SCAN": {"method": {"name": "r²SCAN supercell at one k-point, searched from several starting structures in PBEsol, corrected for its size, and set against HSE06's band edges, with the energies of the states that are stable or nearly so from a larger supercell of 96 atoms", "program": "VASP 6.6.1 for the supercells and the alignment of the band edges, and our DFT code for the host's permittivities, gap in HSE06 and competing phases, with our own scripts for the search, the relaxations and the size correction", "known_error": "As it's run here, 16 levels of single donors were 0.12 eV from measured ones on average, or 39% of their mean depth. It gave no value for 4 more, which may be the harder ones. The tests of the method as it's run here weren't blind: the calculation, and our rules for which values count, were refined after results on those cases had been seen, though nothing was fitted to them. With earlier builds and no larger supercell, a blind test missed our pass mark on 20 donors, whose depths were 0.15 eV from measured ones on average (75% of the mean depth). Formation energies were checked only for 8 interstitial 3d metals in Si, and were 0.43 eV (16%) from measured ones on average, and mostly too low.", "formation_energies": "They are VASP's, all lowered by 0.03 eV, which is our DFT code's difference from it on single points at a charge of +1, each with its own elements. That is because VASP's PAW files here are lighter."}, "values": {"host_band_gap_in_HSE06_eV": 3.03, "stable_charges": [1, 0], "further_charges_may_be_stable": true, "transition_levels": [{"charges": "+1/0", "rests_on": "the carrier's orbital in the distorted cell without it, which avoids self-interaction", "above_valence_band_eV": 2.53, "below_conduction_band_eV": 0.5, "kind": "electron localised at the defect"}], "formation_energy_with_fermi_level_at_valence_band_top_eV": {"+1": -0.79, "0": 1.74, "-1": 4.98}, "formation_energy_with_fermi_level_in_mid_gap_eV": 0.72, "growth_for_these_energies": {"favours_the_defect": "most", "chemical_potentials_from_elements_at_0_K_eV": {"Sc": -2.56, "Zn": 0.0}, "in_equilibrium_with": ["the phases into which the crystal would decompose, in its place", "elemental Zn", "solid ZnS from the Materials Project", "solid Sc₃S₄ (structure by analogy)"]}, "unpaired_electrons": {"+1": 0, "0": 1}, "capture_of_a_carrier": {"charge_before": 0, "captures": "hole", "zero_phonon_line_eV": 2.53, "relaxation_energy_eV": 0.35, "mean_phonon_energy_meV": 33, "huang_rhys_factor": 10.5, "classical_barrier_to_nonradiative_capture_eV": 3.39, "emission_peak_if_radiative_eV": 2.18, "emission_width_at_300_K_eV": 0.34}}, "bader_charges": {"method": "Bader's partition of r²SCAN's density in our DFT code, on VASP's structures and spins, in units of e. They are usually much smaller than formal charges.", "by_the_cell's_charge": {"+1": {"guest": 1.84, "atom_that_it_replaces": 0.93, "nearest_neighbours": [{"element": "Se", "count": 1, "mean_charge": -0.95, "in_the_perfect_crystal": -0.84}, {"element": "S", "count": 3, "mean_charge": -1.07, "in_the_perfect_crystal": -0.97}]}}}, "second_code": {"method": "Our DFT code repeated the stable states in r²SCAN as single points on VASP's structures and spins, with its own PAW files and its own energies of the elements. It then searched each for a lower electronic state, with the spin free and the atoms held. The structures, the band edges, any change in a larger supercell and any hydrogen-like estimate are taken from the first calculation, so those aren't checked. For a localised carrier only the closed shell at its structure was repeated, since its energy is taken from that.", "levels_above_valence_band": {"(+1/0)": {"VASP_eV": 2.53, "dft_eV": 2.53, "difference_as_percent_of_the_gap": 0.1}}, "formation_energy_from_the_elements_in_mid_gap": {"VASP_eV": -1.81, "dft_eV": -1.83, "difference_as_percent": -1.5}, "search_by_charge": {"+1": "It found no state more than 0.05 eV lower."}}}, "HSE06": {"method": {"name": "HSE06 supercell at one k-point, with the atoms relaxed from where r²SCAN left them after a search in PBEsol, and corrected for its size, with r²SCAN's changes of energy in a larger supercell of 96 atoms", "program": "Our DFT code, after the semilocal runs in VASP 6.6.1, with our own scripts for the search, the relaxations and the size correction", "known_error": "As it's run here, 19 levels of single donors were 0.10 eV from measured ones on average, or 32% of their mean depth. It gave no value for 1 more, which may be the harder ones. The tests of the method as it's run here weren't blind: the calculation, and our rules for which values count, were refined after results on those cases had been seen, though nothing was fitted to them. With an earlier build of VASP, no larger supercell and the atoms held, a blind test missed our pass mark on 20 donors, whose depths were 0.13 eV from measured ones on average (59% of the mean depth)."}, "values": {"host_band_gap_eV": 3.03, "stable_charges": null, "transition_levels": [{"charges": "+1/0", "above_valence_band_eV": null, "below_conduction_band_eV": null}, {"charges": "0/-1", "above_valence_band_eV": null, "below_conduction_band_eV": null}]}}, "DD-RSH-CAM": {"method": {"name": "DD-RSH-CAM supercell at one k-point, with the atoms relaxed from where r²SCAN left them after a search in PBEsol, and corrected for its size, with r²SCAN's changes of energy in a larger supercell of 96 atoms", "program": "Our DFT code, after the semilocal runs in VASP 6.6.1, with our own scripts for the search, the relaxations and the size correction", "known_error": "As it's run here, 20 levels of single donors were 0.15 eV from measured ones on average, or 50% of their mean depth, and mostly too deep. The tests of the method as it's run here weren't blind: the calculation, and our rules for which values count, were refined after results on those cases had been seen, though nothing was fitted to them. With an earlier build of VASP, no larger supercell and the atoms held, a blind test missed our pass mark on 17 donors, whose depths were 0.19 eV from measured ones on average (79% of the mean depth)."}, "values": {"host_band_gap_eV": 3.71, "stable_charges": [1, 0, -1], "further_charges_may_be_stable": true, "transition_levels": [{"charges": "+1/0", "above_valence_band_eV": 3.39, "below_conduction_band_eV": 0.31}, {"charges": "0/-1", "above_valence_band_eV": 3.45, "below_conduction_band_eV": 0.25}], "capture_of_a_carrier": {"charge_before": 0, "captures": "hole", "zero_phonon_line_eV": 3.39, "relaxation_energy_eV": 0.35, "mean_phonon_energy_meV": 35, "huang_rhys_factor": 10.1, "classical_barrier_to_nonradiative_capture_eV": 6.51, "emission_peak_if_radiative_eV": 3.04, "emission_width_at_300_K_eV": 0.34}}}}, "agreement": "The functionals r²SCAN and DD-RSH-CAM agree that this defect can turn positive (a donor level), but not on whether it can also turn negative (an acceptor level): in r²SCAN it is stable at a charge of +1 and 0; in DD-RSH-CAM at +1, 0 and −1. A level counts here however deep it is, and needn't dope the crystal. Further charges may be stable in each. The defect has no settled list of charges in HSE06. The one level that can be compared is (+1/0): r²SCAN and DD-RSH-CAM put it 83% and 91% of the way up their gaps, and differ by 8% of the gap. Levels that aren't settled in HSE06 are left out of this comparison, and may differ more. These results aren't independent: the hybrids start from r²SCAN's structures and spins, or from each other's, and try no other charge, and r²SCAN takes HSE06's band edges.", "formation_energy_from_the_elements_in_mid_gap": {"about": "The guest comes from its element at 0 K, and any atom that it replaces returns to its own, so no compound limits their chemical potentials. The Fermi level is in the middle of HSE06's gap, and each method has its own lowest charge there. The elements have r²SCAN's structures and magnetic orders in each method, but for weak moments and moves worth under 0.05 eV, and any change that r²SCAN found in a larger supercell is added in each. Unless it's noted otherwise, the r²SCAN and rev-vdW-DF2 values are VASP's, shifted by our DFT code's difference from it on single points in r²SCAN. The HSE06 value comes from the same code and supercells as its levels, with no dispersion forces. The rev-vdW-DF2 value comes from single points in VASP on r²SCAN's structures and spins, at each charge within 0.5 eV of the lowest in r²SCAN. HSE06's and rev-vdW-DF2's formation energies haven't been checked against measurements. HSE06's value rests on elemental Sc, and a hybrid is poorly suited to a metal with partly filled d bands.", "r²SCAN": {"program": "VASP, shifted towards our DFT code", "charge": 1, "energy_eV": -1.83}, "HSE06": {"program": "our DFT code", "charge": 1, "energy_eV": -1.79, "by_charge_with_fermi_level_at_valence_band_top_eV": {"+1": -3.3}}, "rev-vdW-DF2": {"program": "VASP, shifted towards our DFT code", "charge": 1, "energy_eV": -1.64}, "agreement": {"on_the_sign": "they agree", "spread_eV": 0.19, "spread_as_percent_of_the_mean_size": 11}}, "explaining_quantities": {"about": "These are for the first supercell, and the charges that came out stable, except those whose energy is only an estimate. Each functional relaxes from the last one's structure, and stops once it's predicted to gain under 8 meV more (16 in r²SCAN, after its first step), so distances may be a few hundredths of an Å off its own minimum, or still the last one's. One k-point can split bonds that should be equal, by as much as 6% for a soft centre in a narrow gap, and so a splitting of that size doesn't show a real distortion. A guest's move off its site may be false too. Orbitals are Kohn–Sham ones at the supercell's one k-point, which misses the band edges, and count from that functional's own valence-band top with no correction for the cell's charge, so they aren't transition levels. The nearest atoms needn't all be bonded.", "host_band_edges_on_r²SCAN's_structure_with_the_mean_potentials_aligned": {"r²SCAN": {"valence_band_top_eV": 0.0, "conduction_band_bottom_eV": 2.4}, "HSE06": {"valence_band_top_eV": -0.42, "conduction_band_bottom_eV": 2.62}}, "host_static_permittivity_in_r²SCAN_principal_values": [8.8, 8.8, 8.8], "r²SCAN": {"moments_and_shares": "within VASP's atomic spheres", "nearest_atoms_of_the_replaced_atom_Å": {"S": [2.34, 2.34, 2.34], "Se": [2.42]}, "by_charge": {"+1": {"no_atom_moved_in_this_functional": true, "nearest_atoms_Å": {"S": [2.45, 2.45, 2.45], "Se": [2.54]}, "guest_off_its_site_Å": 0.06, "largest_move_of_a_host_atom_Å": 0.13, "the_cell's_moment_μB": 0, "highest_filled_orbital": {"eV": -0.56, "percent_on_the_guest": 0}, "lowest_empty_orbital": {"eV": 2.53, "percent_on_the_guest": 86}}, "0": {"nearest_atoms_Å": {"S": [2.52, 2.53, 2.53], "Se": [2.63]}, "guest_off_its_site_Å": 0.11, "largest_move_of_a_host_atom_Å": 0.24, "percent_of_the_trapped_carrier_on_the_guest": 89}}}, "HSE06": {"moments_and_shares": "Hirshfeld's and Voronoi's, in our DFT code", "nearest_atoms_of_the_replaced_atom_Å": {"S": [2.34, 2.34, 2.34], "Se": [2.42]}, "by_charge": {"+1": {"is_settled": false, "nearest_atoms_Å": {"S": [2.43, 2.43, 2.43], "Se": [2.52]}, "guest_off_its_site_Å": 0.04, "largest_move_of_a_host_atom_Å": 0.1, "the_cell's_moment_μB": 0, "highest_filled_orbital": {"eV": -0.58, "percent_on_the_guest": 0}, "lowest_empty_orbital": {"eV": 3.44, "percent_on_the_guest": 66}}, "-1": {"is_settled": false, "nearest_atoms_Å": {"S": [2.46, 2.46, 2.48], "Se": [2.71], "Zn": [2.85, 2.91]}, "guest_off_its_site_Å": 0.35, "largest_move_of_a_host_atom_Å": 0.75, "the_cell's_moment_μB": 0, "highest_filled_orbital": {"eV": 1.75, "percent_on_the_guest": 17}, "lowest_empty_orbital": {"eV": 3.85, "percent_on_the_guest": 52}}}}, "DD-RSH-CAM": {"moments_and_shares": "Hirshfeld's and Voronoi's, in our DFT code", "nearest_atoms_of_the_replaced_atom_Å": {"S": [2.34, 2.34, 2.34], "Se": [2.42]}, "by_charge": {"+1": {"nearest_atoms_Å": {"S": [2.43, 2.43, 2.43], "Se": [2.53]}, "guest_off_its_site_Å": 0.05, "largest_move_of_a_host_atom_Å": 0.1, "the_cell's_moment_μB": 0, "highest_filled_orbital": {"eV": -0.57, "percent_on_the_guest": 0}, "lowest_empty_orbital": {"eV": 4.28, "percent_on_the_guest": 61}}, "0": {"nearest_atoms_Å": {"S": [2.49, 2.5, 2.5], "Se": [2.61]}, "guest_off_its_site_Å": 0.12, "largest_move_of_a_host_atom_Å": 0.21, "the_cell's_moment_μB": 1, "moment_on_the_guest_μB": 0.76, "highest_filled_orbital": {"eV": 2.86, "percent_on_the_guest": 73}, "lowest_empty_orbital": {"eV": 4.91, "percent_on_the_guest": 15}}, "-1": {"nearest_atoms_Å": {"S": [2.45, 2.45, 2.47], "Se": [2.7], "Zn": [2.88, 2.93]}, "guest_off_its_site_Å": 0.35, "largest_move_of_a_host_atom_Å": 0.72, "the_cell's_moment_μB": 0, "highest_filled_orbital": {"eV": 2.05, "percent_on_the_guest": 17}, "lowest_empty_orbital": {"eV": 4.65, "percent_on_the_guest": 42}}}}}, "structure": {"host": {"relaxed_in": "r²SCAN", "relaxed_by": "our DFT code", "cell": {"a": 5.459}, "sites": [["Zn", "4e", 0.2564, 0.2564, 0.2564], ["Se", "1a", 0, 0, 0], ["S", "3c", 0, 0.5, 0.5]], "starting_structure": "an ordered model of a disordered alloy, made by putting other elements into a structure from the Materials Project or the Crystallography Open Database and relaxing it with the learned potential PET-OMat"}, "defect_in_r²SCAN": {"supercell_vectors_Å": [[-5.459, -5.459, 5.459], [-5.459, 5.459, 5.459], [-5.459, 0.0, -10.918]], "the_16_nearest_atoms_from_the_guest_by_charge_Å": {"+1": [["S", 1.36, -1.51, 1.37], ["S", 1.35, 1.37, -1.51], ["S", -1.51, 1.36, 1.36], ["Se", -1.48, -1.46, -1.47], ["Zn", 2.66, 2.67, 0.0], ["Zn", -0.02, 2.67, 2.67], ["Zn", 2.67, 0.0, 2.68], ["Zn", 2.66, -0.05, -2.88], ["Zn", 2.67, -2.89, -0.04], ["Zn", -0.08, 2.67, -2.88], ["Zn", -2.89, -0.05, 2.67], ["Zn", -2.89, 2.68, -0.06], ["Zn", -0.06, -2.89, 2.68], ["Zn", -0.02, -2.86, -2.86], ["Zn", -2.88, -2.86, -0.01], ["Zn", -2.88, 0.0, -2.87]], "0": [["S", 1.39, -1.59, 1.37], ["S", -1.59, 1.44, 1.34], ["S", 1.35, 1.44, -1.59], ["Se", -1.53, -1.51, -1.52], ["Zn", 2.62, -0.03, 2.62], ["Zn", -0.09, 2.68, 2.62], ["Zn", 2.62, 2.7, -0.09], ["Zn", -2.9, -0.03, 2.6], ["Zn", 2.6, -0.01, -2.9], ["Zn", -0.07, -2.9, 2.63], ["Zn", 2.64, -2.9, -0.08], ["Zn", -0.09, 2.68, -2.93], ["Zn", -2.93, 2.69, -0.08], ["Zn", -0.08, -2.86, -2.89], ["Zn", -2.9, -2.86, -0.09], ["Zn", -2.88, -0.03, -2.87]]}}}, "notes": {"on all the methods": ["Charges from +1 to −3 were calculated, in a supercell of 48 atoms whose images lie 9.5 Å apart. There, at one mean-value k-point, away from Γ, VASP relaxed 53 defect structures with PBEsol, and then, with r²SCAN, the best at each charge that the defect held. A relaxation stops, often at its first step in the second functional, once it is predicted to gain under 4 meV more in the first or 8 meV in the second (16 after its first step), and that gain is counted. One that runs out of steps may have up to 50 meV left. The size correction (after Kumagai and Oba) uses a static permittivity of 8.8. Of the structures in PBEsol, 20 began from random distortions, at charges of +1, 0 and −1. Where PBEsol left other forms near the best there, the lowest few were relaxed in r²SCAN too. Last, six in PBEsol began from the best structure of a nearby charge. That stage, with its finds carried to nearby charges, lowered the first supercell's own state by 0.08 eV at −1.", "Only the nearest neighbours are listed, so longer bonds may be left out.", "Every value leaves out spin–orbit coupling, which in r²SCAN narrows the host's gap by 0.05 eV (2%).", "The host was relaxed with its symmetry kept. On a coarser k-mesh that both codes took, VASP's gap with the supercell's PAW files differs from our DFT code's in HSE06 by −0.020 eV (−0.7%), and in DD-RSH-CAM by −0.018 eV (−0.5%).", "DD-RSH-CAM's share of exact exchange comes from the electronic permittivity in r²SCAN, and wasn't made self-consistent. Fitted to the screening in the random-phase approximation on r²SCAN's bands, its inverse range is 1.28 Å⁻¹.", "The search can still miss a lower structure. In 91 settled defects of a random sample, twelve further random starting structures at each charge that they held lowered the least energy at some Fermi level by over 0.1 eV in 11, in r²SCAN's first supercell. The median of those falls was 0.4 eV (17% of the gap), and the largest 1.9 eV. Counting unstable charges too, 27 of 424 states fell by over 0.1 eV. This record's values include no such further random structures.", "At a charge of −1, the stage with random starts replaced the search's earlier state, for a gain of under 0.5 eV. That earlier state didn't go on to any larger supercell or hybrid, where it could be the lower. ", "To scale any error here, 0.1 eV is 3.3% of this crystal's gap in HSE06. The tests and other runs of ours that the methods' notes cite mostly used earlier builds of the programs."], "on r²SCAN": ["Aligned by the mean electrostatic potential, HSE06's valence-band top lies 0.42 eV below r²SCAN's, and its conduction-band bottom 0.22 eV above r²SCAN's, whose gap is 2.40 eV with the supercell's settings. Unless it is said below, a deep level stays put while those edges move, so its depth changes by that edge's shift.", "With r²SCAN, VASP also relaxed the states that are stable or nearly so in a larger supercell, of 96 atoms whose images lie 13.4 Å apart, and corrected them likewise. That changed their energies by −0.03 eV at +1, +0.02 eV at 0 with the electron trapped and +0.01 eV at −1. The results include those changes, while the structures and the relaxation that follows a capture are the first cell's. Any other charge takes the change of the nearest one that was repeated without a trapped carrier. Counting from the valence-band top, the first cell alone gave (+1/0) at 2.48 eV.", "At the level (+1/0) the electron is localised on a single Sc (one with 3 S and 1 Se neighbours). Its energy is taken from the orbital that it fills, in the distorted cell with that orbital empty, since r²SCAN would spread it out, and moves with the conduction-band bottom from r²SCAN to HSE06. It isn't known whether the defect can turn negative, since no starting structure put a second electron into the first one's distortion.", "At a charge of +1, it has 3 S at 2.45 Å and 1 Se at 2.54 Å, where Zn had 3 S at 2.34 Å and 1 Se at 2.42 Å. At a charge of 0 the defect has the localised electron. 89% of its orbital is on one Sc. The Sc's 3 bonds to S, of 2.45 Å, lengthen by 0.08 Å, and its bond to Se, of 2.54 Å, lengthens by 0.09 Å.", "At a charge of −1 it or the atoms near it can rearrange, but the best such structure that was found misses being stable by 0.21 eV where it comes nearest: it has 3 S at 2.47 to 2.50 Å, 1 Se at 2.73 Å and 2 Zn at 2.84 to 2.92 Å, where Zn had 3 S at 2.34 Å and 1 Se at 2.42 Å, and lies 0.4 Å off the site, and 2 Zn atoms have moved 0.7 to 0.8 Å towards the defect's site.", "These energies put the crystal 8 meV per atom above its competing phases of other formulas, which is within the functional's error, so it is taken as level with them, which narrows the chemical potentials' range or fixes them.", "At a charge of 0 the defect can capture a hole from the valence-band top, which frees 2.53 eV. The atoms then move, by 1.8 amu^½ Å in mass-weighted distance, and give 0.35 eV to phonons, so the emission peaks at 2.18 eV. Of that relaxation, 0.13 eV is the correction for the cell's size, mostly for the ions' polarisation beyond it. The motion and its forces are only those within the cell. By the forces that set off that motion, the phonons' mean energy is 33 meV, and so the Huang–Rhys factor is 10. That makes the band 0.25 eV wide at half its height in the cold, and 0.34 eV at 300 K. The two states' parabolas cross 3.4 eV up, which is the classical barrier to capture without light. Any error in HSE06's gap passes into these energies. Stiff modes rule the phonons' mean energy, so the Huang–Rhys factor is a lower bound. In our tests of an earlier version of this method in GaN, emission peaks were 0.15 to 0.9 eV too low, or 4 to 26% of its gap.", "Where Sc has a partly filled d or f shell, its levels are less sure, since r²SCAN misplaces such a shell.", "With the Fermi level at the valence-band top, the formation energy is 8.87 eV at a charge of −2 and 13.26 eV at −3. By these runs those charges are never stable, and in a larger cell the defect may not keep them.", "With the Fermi level less than 0.79 eV above the valence-band top its energy is below zero, so it would form until it had pushed the Fermi level back.", "HSE06 often makes so wide a gap too narrow, by a few tenths of an eV or, in the widest, by over 2 eV, so levels may lie further from one edge or both than is given, and one just inside the true gap may be missed. The edges' error also passes into the formation energies of charged states, and of those with a shallow or localised carrier.", "The chemical potentials rest on energies at 0 K in r²SCAN, by our DFT code, of the elements, the host and any competing phases, each relaxed within its symmetry and searched for lower magnetic states in small cells. Those phases were picked from lists of known and predicted crystals by earlier calculations and learned potentials' estimates, so one may have been missed. Unmeasured cells that seem to be only the host with a little of the guest weren't counted.", "The potentials depend on a compound of which our lists have no measured structure. If it isn't really so stable, the defect would usually cost less."], "on HSE06": ["Our DFT code then relaxed the perfect cell and six of the defect's structures in HSE06, on the same lattice. The perfect cell's atoms hardly moved. The valence-band top and the gap of 3.03 eV are HSE06's by our DFT code for the crystal's own cell, whose atoms were relaxed likewise, but on a k-mesh and with its symmetry kept. That hardly changed the gap.", "At each structure's end our DFT code searched for a lower electronic state, with the net spin free. The atoms were held in that search, so it can miss a state that is lower only once they have moved. For the states that count it found none more than 0.03 eV lower.", "With r²SCAN, VASP also relaxed the states that are stable or nearly so in a larger supercell, of 96 atoms whose images lie 13.4 Å apart, and corrected them likewise. That changed their energies by −0.03 eV at +1, +0.02 eV at 0 and +0.01 eV at −1. HSE06 wasn't run in that cell, and its energies at those charges are given the same changes. Any other charge takes the change of the nearest one that was repeated without a trapped carrier. Where its own electron is spread and not trapped, that state takes the change of the one without it.", "As the Fermi level rises through the gap, the defect's charge seems to go from +1 to 0, then −1. (+1/0) isn't settled: at a charge of 0, the study in r²SCAN, with self-interaction taken out, traps its electron, and the hybrid binds it less than that study does, and by under 0.6 eV if at all, starting from a structure from that study. Whatever that state's energy, the charges +1 and −1 cross 2.96 eV above the valence-band top and 0.07 eV below the conduction-band bottom, so the donor level is at least that deep. (0/−1) isn't settled: at a charge of 0, the study in r²SCAN, with self-interaction taken out, traps its electron, and the hybrid binds it less than that study does, and by under 0.6 eV if at all, starting from a structure from that study. The charge of −1 may not be stable at all, since the state at a charge of 0 may lie lower.", "Counting from the valence-band top, the study from r²SCAN's energies, in the same gap, has (+1/0) at 2.53 eV. That study's energy at a charge of 0 isn't plain r²SCAN's, whose self-interaction tends to spread a carrier. The trapped electron's energy is taken from its orbital, as calculated in the same structure without that carrier.", "At a charge of +1, it has 3 S at 2.43 Å and 1 Se at 2.52 Å, where Zn had 3 S at 2.34 Å and 1 Se at 2.42 Å. At a charge of −1, it has 3 S at 2.47 Å, 1 Se at 2.71 Å and 2 Zn at 2.85 to 2.91 Å, where Zn had 3 S at 2.34 Å and 1 Se at 2.42 Å, and lies 0.3 Å off the site, and 2 Zn atoms have moved 0.7 to 0.8 Å towards the defect's site.", "The defect's own relaxation in HSE06 gained 0.00 eV at +1, 0.02 eV at −1, 0.02 eV at −2 and 0.02 eV at −3. With self-interaction taken out, the study in r²SCAN traps an electron 0.50 eV from the conduction-band bottom, at a charge of 0. Methods can differ by half an eV or more on such a carrier, even on one structure.", "Where Sc has a partly filled d or f shell, its levels are less sure, since its starting structures and spins come from semilocal functionals, and a hybrid too can misplace such a shell.", "These further numbers aren't settled. A state at a charge of 0 isn't counted, since a carrier is bound less than in r²SCAN with its self-interaction taken out. If it is counted, then by HSE06's own states, at +1, 0, −1, −2 and −3, (+1/0) lies 0.13 eV below the conduction-band bottom, and (0/−1) lies 0.02 eV below the conduction-band bottom.", "No starting structure put a second electron into the first one's distortion, so a state with two may lie lower than any here, which would deepen its level or add one.", "HSE06 often makes so wide a gap too narrow, by a few tenths of an eV or, in the widest, by over 2 eV, so levels may lie further from one edge or both than is given, and one just inside the true gap may be missed."], "on DD-RSH-CAM": ["Our DFT code then relaxed the perfect cell and six of the defect's structures in DD-RSH-CAM, on the same lattice. The perfect cell's atoms hardly moved. The valence-band top and the gap of 3.71 eV are DD-RSH-CAM's by our DFT code for the crystal's own cell, whose atoms were relaxed likewise, but on a k-mesh and with its symmetry kept. That widened the gap by 0.01 eV. DD-RSH-CAM's share of exact exchange falls from 100% at short range to 18% at long range, which is the inverse of the crystal's electronic permittivity, and is half way between at 0.4 Å.", "At each structure's end our DFT code searched for a lower electronic state, with the net spin free. The atoms were held in that search, so it can miss a state that is lower only once they have moved. For the states that count it found none more than 0.03 eV lower.", "With r²SCAN, VASP also relaxed the states that are stable or nearly so in a larger supercell, of 96 atoms whose images lie 13.4 Å apart, and corrected them likewise. That changed their energies by −0.03 eV at +1, +0.02 eV at 0 and +0.01 eV at −1. DD-RSH-CAM wasn't run in that cell, and its energies at those charges are given the same changes. Any other charge takes the change of the nearest one that was repeated without a trapped carrier. Where its own electron is spread and not trapped, that state takes the change of the one without it.", "As the Fermi level rises through the gap, the defect's charge goes from +1 to 0, then −1. (+1/0) lies 3.39 eV above the valence-band top and 0.31 eV below the conduction-band bottom. (0/−1) lies 3.45 eV above the valence-band top and 0.25 eV below the conduction-band bottom.", "Counting from the valence-band top, the study from r²SCAN's energies, in HSE06's gap of 3.0 eV, has (+1/0) at 2.53 eV. That puts (+1/0) 0.50 eV below HSE06's conduction-band bottom. That study's energy at a charge of 0 isn't plain r²SCAN's, whose self-interaction tends to spread a carrier. The trapped electron's energy is taken from its orbital, as calculated in the same structure without that carrier.", "At a charge of +1, it has 3 S at 2.43 Å and 1 Se at 2.53 Å, where Zn had 3 S at 2.34 Å and 1 Se at 2.42 Å. At a charge of 0, with one unpaired electron and 76% of the atoms' spin on one Sc, it has 3 S at 2.50 Å and 1 Se at 2.61 Å, where Zn had 3 S at 2.34 Å and 1 Se at 2.42 Å. At a charge of −1, it has 3 S at 2.46 Å, 1 Se at 2.70 Å and 2 Zn at 2.88 to 2.93 Å, where Zn had 3 S at 2.34 Å and 1 Se at 2.42 Å, and lies 0.4 Å off the site, and 2 Zn atoms have moved 0.7 Å towards the defect's site.", "The defect's own relaxation in DD-RSH-CAM gained 0.01 eV at +1, 0.02 eV at 0, 0.06 eV at −1, 0.06 eV at −2 and 0.08 eV at −3. With self-interaction taken out, the study in r²SCAN traps an electron 0.50 eV from the conduction-band bottom, at a charge of 0. Methods can differ by half an eV or more on such a carrier, even on one structure.", "At a charge of 0 the defect can capture a hole from the valence-band top, which frees 3.39 eV. The atoms then move, by 1.7 amu^½ Å in mass-weighted distance, and give 0.35 eV to phonons, so the emission peaks at 3.04 eV. Of that relaxation, 0.13 eV is the correction for the cell's size, mostly for the ions' polarisation beyond it. The motion and its forces are only those within the cell. By the forces that set off that motion, the phonons' mean energy is 35 meV, and so the Huang–Rhys factor is 10. That makes the band 0.26 eV wide at half its height in the cold, and 0.34 eV at 300 K. The two states' parabolas cross 6.5 eV up, which is the classical barrier to capture without light. Any error in DD-RSH-CAM's gap passes into these energies. Stiff modes rule the phonons' mean energy, so the Huang–Rhys factor is a lower bound. This hybrid's light, as it's calculated here, wasn't checked against measurement.", "Where Sc has a partly filled d or f shell, its levels are less sure, since its starting structures and spins come from semilocal functionals, and a hybrid too can misplace such a shell.", "No starting structure put a second electron into the first one's distortion, so a state with two may lie lower than any here, which would deepen its level or add one.", "The charge 0 is stable by only 0.03 eV, which is within this method's error, so it may not be stable at all."]}, "run_times": ["HSE06 single point, with a search for lower states, in our DFT code (48 atoms): 111 s on 8 vCPUs (AMD EPYC).", "HSE06 relaxation, with a search for lower states, in our DFT code, 7 runs (48 atoms): 55 to 497 s each on 8 vCPUs (AMD EPYC).", "HSE06 band edges of the host in our DFT code (8 atoms): 5 s on 16 vCPUs (AMD EPYC).", "HSE06 relaxation of the host's own cell in our DFT code (8 atoms): 12 s on 8 vCPUs (AMD EPYC).", "HSE06 band edges of the host in our DFT code (8 atoms): 9 s on 8 vCPUs (AMD EPYC).", "DD-RSH-CAM single point, with a search for lower states, in our DFT code, 2 runs (48 atoms): 56 to 128 s each on 8 vCPUs (AMD EPYC).", "DD-RSH-CAM relaxation, with a search for lower states, in our DFT code, 7 runs (48 atoms): 63 to 1,519 s each on 8 vCPUs (AMD EPYC, Intel Xeon).", "DD-RSH-CAM band edges of the host in our DFT code (8 atoms): 8 s on 16 vCPUs (AMD EPYC).", "DD-RSH-CAM relaxation of the host's own cell in our DFT code (8 atoms): 11 s on 8 vCPUs (AMD EPYC).", "DD-RSH-CAM band edges of the host in our DFT code (8 atoms): 12 s on 8 vCPUs (AMD EPYC).", "HSE06 single point of a reference in our DFT code, 2 runs (2 atoms): 15 to 18 s each on 8 vCPUs (AMD EPYC).", "r²SCAN single point, with a search for lower states, in our DFT code, 3 runs (48 atoms): 26 to 33 s each on 8 vCPUs (AMD EPYC).", "r²SCAN single point of a reference in our DFT code, 2 runs (2 atoms): 4 to 13 s each on 8 vCPUs (AMD EPYC)."]}